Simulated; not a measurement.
{"material": "P6₃/mcm Hf₅Si₃(10-10) on Pm-3m LaMg(110)", "family": "joints between two conductors", "design": {"substrate": "LaMg", "film": "Hf5Si3", "fit": 1}, "method": "One abrupt interface between two stoichiometric slabs in vacuum, at 0 K, with the film strained to the substrate. Each crystal was relaxed beforehand in r²SCAN+rVV10 in VASP. The learned potential PET-MAD ranked its faces and endings, and with D3 chose the arrangement, and but for a ferromagnet set the film's thinning and inner displacements and each slab's far face, which DFT holds as they are. r²SCAN+rVV10 in our DFT code (PAW, 480 eV, dipole correction) relaxed up to 6 Å on each side of the interface, and the same atoms of each slab alone, for up to three pairs of endings. The values are those of the pair with the highest work of separation less what its two cuts cost in the potential.", "check_against_measurements": {"summary": "The works were compared with published values for 30 pairs. The 6 pairs of solid elements, whose values rest on estimated surface energies, were 0.27 J/m² off (root mean square), but the 24 of a metal on a carbide, nitride or boride, mostly measured as liquid drops and then raised by 28% (the median by which the solid metals' calculated surface energies exceed their liquids' measured surface tensions), were 1.3 J/m² too high on average, and their differences hardly beat predicting none (1.15 against 1.26 J/m²). The work functions of 41 faces, nearly all of elements, were 0.31 eV off, and 0.11 eV too low on average. Works between other compounds, and the distance, are unchecked. About a fifth of the library was added after this comparison: most of its magnets, ordered alloys and semimetals, every crystal of over 24 atoms, and those with Pr, Nd or a noble gas.", "properties": {"work of separation": {"bar": "missed, with an error in a change of 1.18 J/m², against a bar of 0.45 and 1.44 for predicting no change", "least_change_taken_as_resolved": "1.45 J/m²"}, "contact potential": {"bar": "missed, with an error in a change of 0.41 eV, against a bar of 0.30 and 0.82 for predicting no change", "least_change_taken_as_resolved": "0.45 eV"}}}, "known_limit": "Where a line on other endings gives only their values, their warnings weren't printed. Such an ending may have a field, charge in its bands, next to no gap or rearranged atoms, as about half of those in a test of junctions did.", "warnings": ["Nothing tests whether the two crystals would react, or whether this interface could be grown. Other faces, endings or oxygen contents can give very different values."], "substrate": {"formula": "LaMg", "space_group": "Pm-3m", "lattice_lengths_A": [3.963, 3.963, 3.963], "face": "(110)", "cells_in_the_ending": 1, "outer_planes_before_relaxing": "LaMg, LaMg at 2.8 Å", "bare_work_function_eV": 3.38}, "film": {"formula": "Hf5Si3", "space_group": "P6_3/mcm", "lattice_lengths_A": [7.846, 7.846, 5.456], "face": "(10-10)", "cells_in_the_ending": 1, "outer_planes_before_relaxing": "Hf₂, Hf₂ at 0.5 Å, Si₂ at 0.9 Å, Si₂ at 2.4 Å", "bare_work_function_eV": 3.66}, "fit": "1 cell of Hf₅Si₃(10-10) on 2 of LaMg(110), with [0001] along [1-10], in 44.4 Å² and 52 atoms; the film is strained by +2.7% and +1.0% in the plane and −0.8% along its normal", "values": {"work_of_separation_J_per_m2": 2.57, "shortest_distance_across_A": 2.74, "contact_potential_eV": 0.28}, "standard_errors": {}, "definitions": {"work_of_separation_J_per_m2": "The energy to part the interface into two relaxed slabs, with the film still strained.", "shortest_distance_across_A": "The shortest distance between an atom of the substrate and one of the film.", "contact_potential_eV": "The film's work function less the substrate's, on the bare faces that join."}, "search": ["the learned potential PET-MAD, with D3's dispersion, relaxed 30 placings of 3 pairs of endings, and has a work of separation of 2.77 J/m² for this one", "LaMg ends, before relaxing and in one cell of its face, in LaMg, LaMg at 2.8 Å", "Hf₅Si₃ ends, before relaxing and in one cell of its face, in Hf₂, Hf₂ at 0.5 Å, Si₂ at 0.9 Å, Si₂ at 2.4 Å"], "other_endings": ["in the same DFT with Hf₅Si₃ ending in Si₂, Hf₂ at 0.4 Å, Hf₂ at 0.9 Å, Hf₂Si₂ at 2.7 Å, which ranks 0.15 J/m² behind: contact potential +1.17 eV and work of separation 2.42 J/m²", "in the same DFT with Hf₅Si₃ ending in Hf₂Si₂, Hf₂ at 1.7 Å, Hf₂ at 2.3 Å, Si₂ at 2.7 Å, which ranks 0.20 J/m² behind: contact potential +0.48 eV and work of separation 2.37 J/m²"], "bonding": "shortest distance across 2.74 Å (Si–Mg, the film's atom first); contacts within 1.17 times their covalent radii and 0.7 Å of both atoms' shortest: Si–Mg 2.3 per nm² at 2.74 Å, Hf–Mg 13.5 per nm² at 3.08–3.41 Å, Si–La 2.3 per nm² at 3.09 Å, Hf–La 13.5 per nm² at 3.27–3.67 Å", "structure": {"cell_A": [[0.0, 5.605, 0.0], [-7.927, 0.0, 0.0], [0.0, 0.0, 38.4]], "symbols": "La Mg La Mg La Mg La Mg La Mg La Mg La Mg La Mg La Mg La Mg Hf Hf Si Si Hf Hf Hf Hf Si Si Si Si Hf Hf Hf Hf Hf Hf Si Si Hf Hf Hf Hf Si Si Si Si Hf Hf Hf Hf", "substrate_atoms": 20, "positions_from_the_learned_potential_A": [[-3.96, 5.6, 6.7], [-1.98, 2.79, 6.7], [-3.96, 2.8, 9.41], [-1.98, 0.0, 9.38], [-3.96, 0.0, 12.2], [-1.98, 2.8, 12.2], [-3.95, 2.68, 14.95], [-1.87, 5.46, 14.87], [-4.03, 0.49, 17.28], [-2.21, 3.28, 17.76], [-0.0, 5.6, 6.7], [-5.95, 2.79, 6.7], [-0.0, 2.8, 9.41], [-5.94, 0.0, 9.38], [0.0, 0.0, 12.2], [-5.95, 2.8, 12.2], [-7.86, 2.71, 15.25], [-6.08, 5.49, 14.84], [-0.29, 0.43, 17.78], [-5.6, 3.28, 18.17], [-4.86, 3.26, 31.64], [-1.23, 0.46, 31.63], [-2.14, 3.25, 31.7], [-3.95, 0.45, 31.7], [-0.06, 3.25, 30.07], [-6.03, 0.45, 30.07], [-3.04, 4.66, 29.46], [-3.04, 1.85, 29.46], [-0.63, 0.45, 29.09], [-5.45, 3.26, 29.09], [-1.48, 3.26, 27.63], [-4.6, 0.45, 27.63], [-7.0, 4.66, 27.24], [-7.01, 1.86, 27.24], [-2.05, 0.45, 26.69], [-4.04, 3.26, 26.69], [-1.01, 3.26, 24.99], [-5.07, 0.45, 24.99], [-6.13, 3.26, 24.99], [-7.88, 0.45, 24.99], [-4.03, 3.25, 23.31], [-2.03, 0.45, 23.28], [-7.0, 4.66, 22.75], [-7.0, 1.85, 22.75], [-4.56, 0.45, 22.39], [-1.51, 3.26, 22.37], [-5.44, 3.26, 20.92], [-0.61, 0.45, 20.84], [-3.03, 4.67, 20.45], [-3.03, 1.85, 20.47], [-5.95, 0.45, 20.05], [-0.1, 3.25, 20.05]], "relaxed_positions_A": [[-3.96, 5.6, 6.7], [-1.98, 2.79, 6.7], [-3.96, 2.8, 9.41], [-1.98, 0.0, 9.38], [-3.96, 0.0, 12.2], [-1.98, 2.8, 12.2], [-3.93, 2.71, 14.94], [-1.89, 5.5, 14.89], [-3.99, 0.46, 17.42], [-2.23, 3.24, 17.84], [-0.0, 5.6, 6.7], [-5.95, 2.79, 6.7], [-0.0, 2.8, 9.41], [-5.94, 0.0, 9.38], [0.0, 0.0, 12.2], [-5.95, 2.8, 12.2], [-7.87, 2.76, 15.26], [-6.06, 5.53, 14.88], [-0.31, 0.37, 17.84], [-5.59, 3.25, 18.27], [-4.86, 3.24, 31.74], [-1.23, 0.44, 31.73], [-2.14, 3.24, 31.8], [-3.95, 0.44, 31.8], [-0.06, 3.24, 30.17], [-6.03, 0.44, 30.17], [-3.05, 4.64, 29.56], [-3.04, 1.84, 29.56], [-0.63, 0.43, 29.19], [-5.45, 3.24, 29.19], [-1.48, 3.24, 27.73], [-4.61, 0.44, 27.73], [-7.01, 4.64, 27.34], [-7.01, 1.84, 27.34], [-2.05, 0.44, 26.79], [-4.04, 3.24, 26.79], [-1.01, 3.24, 25.09], [-5.07, 0.43, 25.09], [-6.14, 3.25, 25.09], [-7.88, 0.43, 25.09], [-4.03, 3.24, 23.4], [-2.02, 0.43, 23.37], [-7.0, 4.64, 22.85], [-7.0, 1.84, 22.85], [-4.57, 0.43, 22.49], [-1.51, 3.23, 22.46], [-5.47, 3.24, 21.01], [-0.6, 0.44, 20.92], [-3.05, 4.65, 20.57], [-3.06, 1.83, 20.57], [-5.93, 0.42, 20.16], [-0.13, 3.23, 20.13]], "largest_force_eV_per_A": 0.02}, "run_times": ["structure search with the learned potential PET-MAD and D3 (52 atoms): 131 s on 16 vCPUs (Intel Xeon).", "r²SCAN+rVV10 relaxation of a slab in our DFT code, 7 runs (20 to 52 atoms): 21 to 174 s each on 16 vCPUs (AMD EPYC, Intel Xeon).", "r²SCAN+rVV10 single point of a slab in our DFT code, 7 runs (20 to 52 atoms): 23 to 148 s each on 16 vCPUs (AMD EPYC, Intel Xeon)."]}